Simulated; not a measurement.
{"series": "In on Hf's site in different crystals", "what_changes": "the host, in order of its band gap", "about": "These values are gathered from the members' own records, and the series may have further members that aren't given here. A pair of members is compared in the methods that have both. The methods disagree on it if two put it in opposite orders, each by more than any stated margin, and it's otherwise too close to tell if one is within that margin. Signs are counted likewise. A percentage is null where the mean size is within the margin. Agreement between methods doesn't show that they're right.", "quantities": [{"quantity": "the donor level, at which it stops being positive, in eV below the conduction-band bottom", "methods_and_checks": ["Each member is one guest atom in a supercell at one k-point, corrected for the cell's size, and usually by a larger cell in r²SCAN, which in narrow gaps has four. With VASP its structures were searched for in PBEsol and relaxed in r²SCAN, with rVV10 where that is named. The hybrids HSE06 and DD-RSH-CAM, in our DFT code, start mainly from those and from each other's, and r²SCAN's levels are set against HSE06's band edges, so the three aren't independent. Spin–orbit coupling is left out. Where an element has several sites, members may be on different ones. A value that isn't settled is left out, and the members' own records have further doubts. On 104 measured levels r²SCAN was 14% of the gap off on average, which passed our mark. It missed on 3d metals on a site and in Ge. On 105 measured levels HSE06 was 13% of the gap off on average, which passed our mark. It missed on 3d metals on a site, on interstitials and in Ge. On 98 measured levels DD-RSH-CAM was 16% of the gap off on average, which passed our mark. It missed on 3d metals on a site, on interstitials, in Ge, on single acceptors, on interstitial hydrogen and on 3d metals. The tests of the method as it's run here weren't blind: the calculation, and our rules for which values count, were refined after results on those cases had been seen, though nothing was fitted to them. In earlier blind tests against measurement, all three passed our mark on hydrogen and missed it on single donors, and r²SCAN passed it on 3d metals and missed it on single acceptors. A level in the gap is never negative, so the tally of signs says nothing here."], "members": [{"member": "HfS2 (P-3m1)", "note": "It is (+1/−1) in DD-RSH-CAM. None is counted, though there may be one, in r²SCAN+rVV10 and HSE06. It has no larger supercell.", "DD-RSH-CAM": 1.98}, {"member": "HfZrO4 (Cmmm)", "note": "It is (+1/−1) in HSE06. It isn't settled in r²SCAN and DD-RSH-CAM.", "HSE06": 4.81}, {"member": "HfZrO4 (P-1)", "note": "It is (+1/−1) in HSE06 and DD-RSH-CAM. It rests on a trapped carrier's orbital in r²SCAN.", "r²SCAN": 4.72, "HSE06": 4.56, "DD-RSH-CAM": 4.92}, {"member": "HfZrO4 (P2_1)", "note": "It is (+1/−1) in HSE06 and DD-RSH-CAM. It rests on a trapped carrier's orbital in r²SCAN.", "r²SCAN": 4.92, "HSE06": 4.75, "DD-RSH-CAM": 5.05}, {"member": "HfO2 (P2_1/c)", "note": "It is (+1/−1) in HSE06 and DD-RSH-CAM. It rests on a trapped carrier's orbital in r²SCAN. It was also given starting structures that our other runs suggested, which other members may have lacked.", "r²SCAN": 4.99, "HSE06": 4.75, "DD-RSH-CAM": 5.13}, {"member": "HfO2 (Pca2_1)", "note": "It is (+1/−1) in HSE06 and DD-RSH-CAM. It rests on a trapped carrier's orbital in r²SCAN. It was also given starting structures that our other runs suggested, which other members may have lacked.", "r²SCAN": 5.38, "HSE06": 5.16, "DD-RSH-CAM": 5.48}, {"member": "HfO2 (P4_2/nmc)", "note": "It is (+1/−1) in each method. It rests on an O–O bond that is hardly bound to the guest, if at all, in r²SCAN.", "r²SCAN": 5.0, "HSE06": 4.81, "DD-RSH-CAM": 5.15}, {"member": "HfSiO4 (I4_1/amd)", "note": "It is (+1/−1) in HSE06. None is counted, though there may be one, in r²SCAN.", "HSE06": 6.73, "DD-RSH-CAM": 7.37}], "agreement": {"margin": 0.05, "all methods": {"on_each_member's_sign": {"agree": 6, "disagree": 0}, "on_each_pair's_order": {"agree": 13, "disagree": 0, "too_close_to_tell": 2}}, "HSE06 against DD-RSH-CAM": {"on_each_member's_sign": {"agree": 6, "disagree": 0}, "on_each_pair's_order": {"agree": 13, "disagree": 0, "too_close_to_tell": 2}, "mean_difference": -0.39, "mean_absolute_difference_as_percent_of_the_mean_size": 7.1, "mean_absolute_difference_in_changes_between_members_as_percent_of_their_mean_size": 14.0}, "r²SCAN against DD-RSH-CAM": {"on_each_member's_sign": {"agree": 5, "disagree": 0}, "on_each_pair's_order": {"agree": 9, "disagree": 0, "too_close_to_tell": 1}, "mean_difference": -0.144, "mean_absolute_difference_as_percent_of_the_mean_size": 2.8, "mean_absolute_difference_in_changes_between_members_as_percent_of_their_mean_size": 18.0}}}, {"quantity": "the acceptor level, at which it turns negative, in eV above the valence-band top", "methods_and_checks": ["Each member is one guest atom in a supercell at one k-point, corrected for the cell's size, and usually by a larger cell in r²SCAN, which in narrow gaps has four. With VASP its structures were searched for in PBEsol and relaxed in r²SCAN, with rVV10 where that is named. The hybrids HSE06 and DD-RSH-CAM, in our DFT code, start mainly from those and from each other's, and r²SCAN's levels are set against HSE06's band edges, so the three aren't independent. Spin–orbit coupling is left out. Where an element has several sites, members may be on different ones. A value that isn't settled is left out, and the members' own records have further doubts. On 104 measured levels r²SCAN was 14% of the gap off on average, which passed our mark. It missed on 3d metals on a site and in Ge. On 105 measured levels HSE06 was 13% of the gap off on average, which passed our mark. It missed on 3d metals on a site, on interstitials and in Ge. On 98 measured levels DD-RSH-CAM was 16% of the gap off on average, which passed our mark. It missed on 3d metals on a site, on interstitials, in Ge, on single acceptors, on interstitial hydrogen and on 3d metals. The tests of the method as it's run here weren't blind: the calculation, and our rules for which values count, were refined after results on those cases had been seen, though nothing was fitted to them. In earlier blind tests against measurement, all three passed our mark on hydrogen and missed it on single donors, and r²SCAN passed it on 3d metals and missed it on single acceptors. A level in the gap is never negative, so the tally of signs says nothing here."], "members": [{"member": "HfS2 (P-3m1)", "note": "It is (+1/−1) in DD-RSH-CAM. A hydrogen-like model gives it in HSE06. It isn't settled in r²SCAN+rVV10. It has no larger supercell.", "HSE06": 0.03, "DD-RSH-CAM": 0.09}, {"member": "HfZrO4 (Cmmm)", "note": "It is (+1/−1) in HSE06. It rests on a trapped carrier's orbital in r²SCAN. It isn't settled in DD-RSH-CAM.", "r²SCAN": 0.66, "HSE06": 0.55}, {"member": "HfZrO4 (P-1)", "note": "It is (+1/−1) in HSE06 and DD-RSH-CAM. It rests on a trapped carrier's orbital in r²SCAN.", "r²SCAN": 0.77, "HSE06": 0.89, "DD-RSH-CAM": 1.6}, {"member": "HfZrO4 (P2_1)", "note": "It is (+1/−1) in HSE06 and DD-RSH-CAM. It rests on a trapped carrier's orbital in r²SCAN.", "r²SCAN": 0.83, "HSE06": 0.99, "DD-RSH-CAM": 1.68}, {"member": "HfO2 (P2_1/c)", "note": "It is (+1/−1) in HSE06 and DD-RSH-CAM. It rests on a trapped carrier's orbital in r²SCAN. It was also given starting structures that our other runs suggested, which other members may have lacked.", "r²SCAN": 0.85, "HSE06": 0.98, "DD-RSH-CAM": 1.71}, {"member": "HfO2 (Pca2_1)", "note": "It is (+1/−1) in HSE06 and DD-RSH-CAM. It rests on a trapped carrier's orbital in r²SCAN. It was also given starting structures that our other runs suggested, which other members may have lacked.", "r²SCAN": 0.82, "HSE06": 0.94, "DD-RSH-CAM": 1.64}, {"member": "HfO2 (P4_2/nmc)", "note": "It is (+1/−1) in each method. It rests on an O–O bond that is hardly bound to the guest, if at all, in r²SCAN.", "r²SCAN": 1.37, "HSE06": 1.53, "DD-RSH-CAM": 2.2}, {"member": "HfSiO4 (I4_1/amd)", "note": "It is (+1/−1) in HSE06. It rests on a trapped carrier's orbital in r²SCAN.", "r²SCAN": 0.95, "HSE06": 0.52, "DD-RSH-CAM": 1.65}], "agreement": {"margin": 0.05, "all methods": {"on_each_member's_sign": {"agree": 7, "disagree": 0, "too_close_to_tell": 1}, "on_each_pair's_order": {"agree": 18, "disagree": 4, "too_close_to_tell": 5}}, "DD-RSH-CAM against HSE06": {"on_each_member's_sign": {"agree": 6, "disagree": 0, "too_close_to_tell": 1}, "on_each_pair's_order": {"agree": 14, "disagree": 0, "too_close_to_tell": 7}, "mean_difference": 0.67, "mean_absolute_difference_as_percent_of_the_mean_size": 79.8, "mean_absolute_difference_in_changes_between_members_as_percent_of_their_mean_size": 60.6}, "r²SCAN against HSE06": {"on_each_member's_sign": {"agree": 7, "disagree": 0}, "on_each_pair's_order": {"agree": 12, "disagree": 4, "too_close_to_tell": 5}, "mean_difference": -0.0214, "mean_absolute_difference_as_percent_of_the_mean_size": 19.2, "mean_absolute_difference_in_changes_between_members_as_percent_of_their_mean_size": 58.0}}}, {"quantity": "formation energy from the elements at 0 K, with the Fermi level in mid-gap, in eV", "methods_and_checks": ["The guest comes from its element at 0 K, and any atom that it replaces returns to its own, so no compound limits their chemical potentials. The Fermi level is in the middle of HSE06's gap, and each method has its own lowest charge there. The elements have r²SCAN's structures and magnetic orders in each method, but for weak moments and moves worth under 0.05 eV, and any change that r²SCAN found in a larger supercell is added in each. Unless it's noted otherwise, the r²SCAN and rev-vdW-DF2 values are VASP's, shifted by our DFT code's difference from it on single points in r²SCAN. The HSE06 value comes from the same code and supercells as its levels, with no dispersion forces. The rev-vdW-DF2 value comes from single points in VASP on r²SCAN's structures and spins, at each charge within 0.5 eV of the lowest in r²SCAN. HSE06's and rev-vdW-DF2's formation energies haven't been checked against measurements."], "members": [{"member": "HfS2 (P-3m1)", "note": "HSE06's value rests on elemental Hf, and a hybrid is poorly suited to a metal with partly filled d bands. It has no larger supercell.", "r²SCAN+rVV10": 4.15, "HSE06": 4.38, "rev-vdW-DF2": 4.04}, {"member": "HfZrO4 (Cmmm)", "note": "HSE06's value rests on elemental Hf, and a hybrid is poorly suited to a metal with partly filled d bands. The shift of VASP's values is 0.24 eV downwards.", "r²SCAN": 6.06, "HSE06": 6.24, "rev-vdW-DF2": 5.97}, {"member": "HfZrO4 (P-1)", "note": "HSE06's value rests on elemental Hf, and a hybrid is poorly suited to a metal with partly filled d bands. The shift of VASP's values is 0.26 eV downwards.", "r²SCAN": 6.43, "HSE06": 6.64, "rev-vdW-DF2": 6.34}, {"member": "HfZrO4 (P2_1)", "note": "HSE06's value rests on elemental Hf, and a hybrid is poorly suited to a metal with partly filled d bands. The shift of VASP's values is 0.25 eV downwards.", "r²SCAN": 6.14, "HSE06": 6.36, "rev-vdW-DF2": 6.07}, {"member": "HfO2 (P2_1/c)", "note": "HSE06's value rests on elemental Hf, and a hybrid is poorly suited to a metal with partly filled d bands. The shift of VASP's values is 0.21 eV downwards. It was also given starting structures that our other runs suggested, which other members may have lacked.", "r²SCAN": 6.29, "HSE06": 6.54, "rev-vdW-DF2": 6.26}, {"member": "HfO2 (Pca2_1)", "note": "HSE06's value rests on elemental Hf, and a hybrid is poorly suited to a metal with partly filled d bands. The shift of VASP's values is 0.20 eV downwards. It was also given starting structures that our other runs suggested, which other members may have lacked.", "r²SCAN": 5.95, "HSE06": 6.21, "rev-vdW-DF2": 5.93}, {"member": "HfO2 (P4_2/nmc)", "note": "HSE06's value rests on elemental Hf, and a hybrid is poorly suited to a metal with partly filled d bands. The shift of VASP's values is 0.23 eV downwards.", "r²SCAN": 5.88, "HSE06": 6.15, "rev-vdW-DF2": 5.85}, {"member": "HfSiO4 (I4_1/amd)", "note": "HSE06's value rests on elemental Hf, and a hybrid is poorly suited to a metal with partly filled d bands. The shift of VASP's values is 0.22 eV downwards.", "r²SCAN": 6.16, "HSE06": 6.39, "rev-vdW-DF2": 6.24}], "agreement": {"margin": 0.1, "all methods": {"on_each_member's_sign": {"agree": 8, "disagree": 0}, "on_each_pair's_order": {"agree": 19, "disagree": 0, "too_close_to_tell": 9}}, "rev-vdW-DF2 against HSE06": {"on_each_member's_sign": {"agree": 8, "disagree": 0}, "on_each_pair's_order": {"agree": 20, "disagree": 0, "too_close_to_tell": 8}, "mean_difference": -0.276, "mean_absolute_difference_as_percent_of_the_mean_size": 4.5, "mean_absolute_difference_in_changes_between_members_as_percent_of_their_mean_size": 8.4}, "r²SCAN against HSE06": {"on_each_member's_sign": {"agree": 7, "disagree": 0}, "on_each_pair's_order": {"agree": 14, "disagree": 0, "too_close_to_tell": 7}, "mean_difference": -0.231, "mean_absolute_difference_as_percent_of_the_mean_size": 3.6, "mean_absolute_difference_in_changes_between_members_as_percent_of_their_mean_size": 17.5}}}]}